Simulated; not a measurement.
{"formula": "ZnCrSnS4", "space_group": "Imma", "property": "Bader charges", "method": {"name": "r²SCAN, with Bader's analysis of the density", "program": "our DFT code", "known_error": "In our tests on over 100 crystals, our DFT code's and VASP's mean charges of an element differed by 0.01 e in the median, and by about 0.3 e at most, in perchlorates, where our DFT code's match a calculation with all the electrons."}, "notes": ["A Bader charge is not an oxidation state: in a salt it's usually smaller, and in an alloy it also counts how the atoms share the space.", "Our own script averages the atoms' charges, and gives any maximum of the density on a bond between two like atoms of a non-metal or metalloid to those atoms.", "Electrons between the atoms, as in an electride, count as an atom's unless the density has a maximum there.", "The values leave out spin–orbit coupling.", "The remaining notes are on the crystal's structure and ground state.", "Without a U, r²SCAN can turn an insulating sulfide or selenide with moments into a metal, as r²SCAN did GaV₄S₈ in our tests, though most such metals had no gap in HSE06 either.", "r²SCAN can give a metal moments that are too large, or that the real one lacks, and can choose the wrong order."], "structure": {"cell": {"a": 7.296, "b": 7.351, "c": 10.427}, "sites": [["Zn", "4e", 0, 0.25, 0.628], ["Cr", "4c", 0.25, 0.25, 0.25], ["Sn", "4a", 0, 0, 0], ["S", "8h", 0, 0.0238, 0.2505], ["S", "8i", 0.2459, 0.25, 0.4812]], "relaxed_in": "r²SCAN", "starting_structure": "a calculated one from the Alexandria database"}, "values": {"mean_charges_e": {"Zn": 0.98, "Cr": 1.38, "Sn": 1.48, "S": -0.96}, "mean_basin_volumes_Å3": {"Zn": 14.2, "Cr": 10.1, "Sn": 16.0, "S": 24.9}}, "ground_state": {"method": "r²SCAN", "program": "our DFT code", "energy_above_hull_meV_per_atom": 99, "magnetic_order": "ferromagnetic"}, "run_times": {"this_property": ["Our DFT code, r²SCAN single point with Bader charges (14 atoms, 384 k-points, spin-polarised): 41 s on 16 vCPUs (AMD EPYC)."]}}